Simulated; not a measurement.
{"fragment": "SiCl2I2", "formula": "SiCl2I2", "face": "C49-TiSi₂(021)", "about": "Part of a network of reactions for the thermal atomic layer deposition of TiSi2 on itself. The slab was cut from the crystal at rev-vdW-DF2's lattice (a = 3.537, b = 13.585, c = 3.572 Å), and is 8.6 Å thick, with its lowest 56% of atoms held and Si outermost. In rev-vdW-DF2 it had the lowest surface energy, by only 0.1%, of 34 endings of 9 low-index faces that aren't polar, each in its smallest cell, at chemical potentials midway between those of the film's equilibria with its two neighbouring solids. In rev-vdW-DF2's tests of this slab with Cl, CO and an adatom, a finer k-mesh than the energies' moved an energy of adsorption by up to 0.010 eV (0.7%), a wider cell (where the site was the same) by 0.01 eV (0.8%), and more held layers by 0.04 eV (3.3%), where the percentages are of those energies' mean size. By rev-vdW-DF2's static energies this ending would take up more Si even at the film's Si-poor limit, so a lone fragment here binds to a face that would probably be partly covered. The solid TiSi2 of a cycle's reactions is the usual form, against which this one's static energy is -0.015 eV an atom in rev-vdW-DF2. The film is taken to be this form of the crystal, though it may grow in another, or be amorphous.", "method": "Plane-wave PAW DFT. rev-vdW-DF2 made the structures and vibrations, from starts that learned potentials proposed, and r²SCAN+rVV10, optB88-vdW and RPBE are single points on those structures. optB88-vdW is close kin to rev-vdW-DF2, so their agreement shows little, and RPBE has no dispersion, so it binds large fragments too weakly. A star marks what is adsorbed. Each fragment is alone in its cell on a clean face, where a film that grows is crowded and rough. Energies are electronic, with no zero-point energy unless they say so. The slab is Ti30Si60, with its lowest 50 atoms held, in a cell of 1.36 nm² by 27.5 Å, with a dipole correction. Its k-mesh is 2×2 shifted for structures and 3×3 for energies, which are extrapolated from a Gaussian smearing of 0.2 eV. Each energy had a search for lower electronic states. rev-vdW-DF2's also tested for a magnet, and the other methods have spin only where it found one. Free molecules and solids were relaxed in rev-vdW-DF2 too, in cells and meshes of their own, and each method has one cutoff for them and the slab. Atoms count as bonded within 1.22 times the sum of their covalent radii plus 0.1 Å, and hollows of different stacking aren't told apart. Wavenumbers are with the slab held still, so by the reduced mass the stretch of a bond to one of its atoms is too low, by up to about half where that atom is much the lighter.", "search": "The learned potential PET-MAD relaxed 112 starts, which were made by bringing the free molecule down onto the face, so a form that lies behind a barrier isn't among them. It then tried 96 changes to the lowest. Another learned potential relaxed 144 more starts. DFT relaxed 5 of the proposed structures.", "known_errors": ["Against 9 binding energies of H, O and small molecules on Ru, Rh and Ir, derived from measurements, the mean absolute error was 0.33 eV (29% of the mean size) in rev-vdW-DF2, 0.49 (43%) in r²SCAN+rVV10, 0.33 (29%) in optB88-vdW and 0.29 (25%) in RPBE. In rev-vdW-DF2, all of them were too strong. RPBE's error is mostly that of NH₃ and two alkanes, which it binds too weakly or not at all. In rev-vdW-DF2, 7 differences between them of over 0.2 eV (0.61 on average) were 25% off, and 100% had the right sign. So rev-vdW-DF2 missed our pass mark (0.2 eV and 25%, with differences under 50% off and 85% right in sign). Trends between faces are barely tested. No measured case had a halogen, a precursor or a large ligand, or was on Mo or a compound.", "A random 75 early fragments were searched again, about three times as hard and from another seed. In rev-vdW-DF2 that found a state over 0.1 eV lower (3% of a mean formation energy) in 6 of them, by at most 0.8 eV. The larger ones among them had had about 50 to 65 starts on PET-MAD, where later ones have 112."], "adsorption_energy_eV": {"reaction": "SiCl2I2(g) → SiCl2I2*", "rev-vdW-DF2": -0.62, "r²SCAN+rVV10": -0.49, "optB88-vdW": -0.69, "RPBE": 0.37, "range": "1.06 eV, 195% of their mean size (0.20 eV without RPBE)", "signs": "differ, but only by RPBE's"}, "formation_energy_eV": {"reaction": "2 HCl(g) + SiH4(g) + 2 HI(g) → SiCl2I2* + 4 H2(g)", "rev-vdW-DF2": -3.48, "r²SCAN+rVV10": -3.48, "optB88-vdW": -3.64, "RPBE": -2.13, "range": "1.51 eV, 47% of their mean size (0.16 eV without RPBE)", "signs": "agree"}, "desorption": {"about": "Whole, by detailed balance with an ideal gas, assuming that every collision sticks with no barrier, on 15 sites a nm². It may react sooner. The adsorbate's atoms vibrate harmonically on a rigid slab, with imaginary modes and those under 50 cm⁻¹ raised to that, which understates the entropy of what is loosely bound.", "°C": [200, 300, 400], "rev-vdW-DF2_zero_point_change_on_adsorbing_eV": 0.0, "free_energy_of_adsorption_at_10_Pa_eV": {"rev-vdW-DF2": [0.68, 0.93, 1.18], "r²SCAN+rVV10": [0.8, 1.05, 1.31], "optB88-vdW": [0.61, 0.86, 1.11]}, "log10_rate_constant_per_s": {"rev-vdW-DF2": [10.8, 11.8, 12.4], "r²SCAN+rVV10": [12.1, 12.9, 13.3], "optB88-vdW": [10.1, 11.2, 11.9], "range": [2.0, 1.7, 1.4]}, "unbound_at_this_structure_or_too_weakly_bound_for_a_rate_in": ["RPBE"]}, "in_rev-vdW-DF2": {"bonded": "I to 1 Si and 1 Ti", "bonds_to_the_slab_Å": {"I5–Si(s)": [2.91], "I5–Ti(s)": [2.96]}, "own_bonds_Å": {"Cl1–Si2": 2.06, "Si2–Cl3": 2.08, "Si2–I4": 2.5, "Si2–I5": 2.65}, "bader_charge_e": -0.2, "bader_charges_e": {"Cl1": -0.71, "Si2": 1.84, "Cl3": -0.72, "I4": -0.37, "I5": -0.24}, "work_function_eV": {"clean": 4.95, "with_it": 4.93}, "d_band_centre_of_the_bonded_atoms_when_clean_eV": 1.01, "largest_move_of_a_slab_atom_Å": 0.21, "wavenumbers_cm-1": "10 20 25 31 45 53 72 88 96 123 127 209 341 481 534", "poses_and_their_eV_above_it_on_the_structures_mesh": [["I to 1 Si and 1 Ti", 0.0], ["no bond to the slab", 0.11]], "structure_Å": "Cl1 0.00 0.00 5.56; Si2 0.38 0.57 3.61; Cl3 -0.23 2.54 3.40; I4 2.85 0.50 3.22; I5 -0.89 -1.00 1.90; Ti(s) -0.26 -0.31 -0.91; Si(s) -2.06 -2.38 -0.37"}, "run_times": ["a search for a fragment's poses with the learned potential PET-MAD (95 atoms): 548 s on 16 vCPUs (AMD EPYC).", "relaxations with a learned potential, and not DFT (95 atoms): 13 s on one shared H100.", "rev-vdW-DF2 relaxation of a slab, 6 runs (90 to 95 atoms): 52 to 619 s each on 16 vCPUs (AMD EPYC, Intel Xeon).", "rev-vdW-DF2 single point on a slab, with a search for lower electronic states, 3 runs (90 to 95 atoms): 22 to 627 s each on 16 vCPUs (AMD EPYC, Intel Xeon).", "r²SCAN+rVV10 single point on a slab, with a search for lower electronic states, 2 runs (90 to 95 atoms): 124 to 163 s each on 16 vCPUs (AMD EPYC).", "optB88-vdW single point on a slab, with a search for lower electronic states, 2 runs (90 to 95 atoms): 68 to 141 s each on 16 vCPUs (Intel Xeon).", "RPBE single point on a slab, with a search for lower electronic states, 2 runs (90 to 95 atoms): 38 to 109 s each on 16 vCPUs (AMD EPYC, Intel Xeon).", "rev-vdW-DF2 force constants of an adsorbate by finite differences in the DFT code (95 atoms): 439 s on 16 vCPUs (AMD EPYC)."]}